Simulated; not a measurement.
{"formula": "RuSe2", "space_group": "C2/m", "property": "electric field gradients and quadrupole couplings", "method": {"name": "r²SCAN+rVV10", "program": "dft", "known_error": "In our tests on 74 crystals, 83 quadrupole couplings of various elements lay typically 10% from the measured ones, and within 25% four times in five, though small ones can be far off."}, "notes": ["The gradients are for atoms at rest. Vzz is the tensor's principal value of largest size. A coupling is the size of eQVzz/h, for the isotope's tabulated quadrupole moment Q (Stone, IAEA, INDC(NDS)-0833, 2021). A site's number counts its element's sites in the structure's order."], "caution": "Some of these results are doubtful; see the notes after them.", "values": {"sites": {"Ru1": {"Vzz_1e21_V_per_m2": 7.6, "asymmetry": 0.35, "Vzz_axis": "at 19° to its shortest bond (to Se)", "isotope": "101Ru", "quadrupole_coupling_size_MHz": 84.6, "highest_NQR_line_MHz": 24.8}, "Ru2": {"Vzz_1e21_V_per_m2": 8.26, "asymmetry": 0.43, "Vzz_axis": "towards a neighbouring Se", "isotope": "101Ru", "quadrupole_coupling_size_MHz": 91.8, "highest_NQR_line_MHz": 26.6}, "Se1": {"Vzz_1e21_V_per_m2": -18.3, "asymmetry": 0.09}, "Se2": {"Vzz_1e21_V_per_m2": -10.1, "asymmetry": 0.42}, "Se3": {"Vzz_1e21_V_per_m2": 14.4, "asymmetry": 0.89}}}, "structure": {"cell": {"a": 11.501, "b": 7.142, "c": 8.058, "beta": 133.6}, "sites": [["Ru", "4g", 0, 0.2289, 0], ["Ru", "4i", 0.1979, 0, 0.974], ["Se", "4i", 0.0846, 0, 0.2974], ["Se", "4i", 0.5007, 0, 0.2007], ["Se", "8j", 0.2073, 0.2411, 0.7564]], "relaxed_in": "r²SCAN+rVV10", "starting_structure": "a calculated one from the Alexandria database"}, "ground_state": {"method": "r²SCAN+rVV10", "program": "dft", "energy_above_hull_meV_per_atom": 154, "magnetic_order": "none"}, "notes_on_the_results": {"notes": ["By Löwdin's projections, Ru1's d orbitals hold 7.21 electrons, and dxy + dx²−y² − (dxz + dyz)/2 − dz² is +0.26, with z along the axis of Vzz; Ru2's d orbitals hold 7.20 electrons, and dxy + dx²−y² − (dxz + dyz)/2 − dz² is +0.26, with z along the axis of Vzz. These counts move charge from anions to cations, so they compare only between sites with like neighbours, and to about 0.03 electron. A positive imbalance makes Vzz more positive, but uneven p orbitals, which aren't counted, often outweigh it.", "At Se1, Se2 and Se3, a coarser mesh of k-points may change the gradient by up to a quarter, or by 0.04 × 10²¹ V/m² where it is small.", "Where the asymmetry is near 1, Vzz's sign and axis say little.", "The remaining notes are on the crystal's structure and ground state.", "The crystal lies 154 meV per atom above another structure of this formula, a measured one (COD 9014395) in space group Pa-3.", "The ground state's bands, in r²SCAN+rVV10, touch or overlap only slightly, and that functional can close a real gap."]}, "run_times": {"this_property": ["r²SCAN+rVV10 single point with electric field gradients, 2 runs (12 atoms): 28 s (360 k-points) and 48 s (768 k-points) on 16 vCPUs (Intel Xeon).", "r²SCAN+rVV10 single point (12 atoms, 360 k-points): 41 s on 16 vCPUs (Intel Xeon).", "Together these used 31 vCPU-minutes."]}}